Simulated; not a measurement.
{"step": "PO* → O* + P*", "face": "NiSi(111)", "about": "Part of a survey of atoms and small clusters of C, B, Si and P, some with N or O, which a precursor or co-reactant might leave in the thermal atomic layer deposition of NiSi on itself. The slab was cut from the crystal at rev-vdW-DF2's lattice (a = 5.156, b = 3.364, c = 5.600 Å), and is 8.2 Å thick, with its lowest 57% of atoms held and Ni and Si outermost. In rev-vdW-DF2 it had the lowest surface energy, by only 1 to 3%, of 39 endings of 9 low-index faces that aren't polar, each in its smallest cell, at chemical potentials midway between those of the film's equilibria with its two neighbouring solids. In rev-vdW-DF2's tests of this slab with Cl, CO and an adatom, a finer k-mesh than the energies' moved an energy of adsorption by up to 0.01 eV (0.8%), a wider cell (where the site was the same) by 0.009 eV (0.7%), and more held layers by 0.03 eV (2.3%), where the percentages are of those energies' mean size.", "method": "Plane-wave PAW DFT in our DFT code. rev-vdW-DF2 made the structures and vibrations, from starts that learned potentials proposed, and r²SCAN+rVV10, optB88-vdW and RPBE are single points on those structures. optB88-vdW is close kin to rev-vdW-DF2, so their agreement shows little, and RPBE has no dispersion, so it binds large fragments too weakly. A star marks what is adsorbed. Each fragment is alone in its cell on a clean face, where a film that grows is crowded and rough. Energies are electronic, with no zero-point energy unless they say so. The slab is Ni42Si48, with its lowest 51 atoms held, in a cell of 1.16 nm² by 22.5 Å, with a dipole correction. Its k-mesh is 2×2 shifted for structures and 3×3 shifted for energies, which are extrapolated from a Gaussian smearing of 0.2 eV. Each energy had a search for lower electronic states. rev-vdW-DF2's also tested for a magnet, and the other methods have spin only where it found one. Wavenumbers are with the slab held still, so by the reduced mass the stretch of a bond to one of its atoms is too low, by up to about half where that atom is much the lighter. Reactants and products are each at their lowest found, and apart, from runs that aren't among those timed here. Atoms count as bonded within 1.22 times the sum of their covalent radii plus 0.1 Å, and hollows of different stacking aren't told apart.", "search": "The learned potential PET-MAD began 18 scans and 40 guesses with the bonds half made, and refined the lowest, which it also tried at 24 other places. Another learned potential climbed from 32 copies of the lowest tops. A second search began from a low pose of PO* that DFT had relaxed, and DFT also tried pulling that apart. DFT tried 2 of the lowest paths, and a lower one may exist. Moves between sites and conformers are taken to be faster than the step. One calculator jumped between all these structures, which is the likely cause of any warning on its trajectory's energy.", "known_errors": ["Against 15 barriers of small molecules on Ru, Rh, Ir and NiAl, derived from measurements (three are those of functionals that match molecular beams, one of them RPBE), the mean absolute error was 0.41 eV (46% of the mean size) in rev-vdW-DF2, 0.50 (55%) in r²SCAN+rVV10, 0.35 (39%) in optB88-vdW and 0.16 (18%) in RPBE. On average rev-vdW-DF2 put the 7 from the gas 0.56 eV (77%) too low, the 5 splittings on the surface 0.29 eV (31%) too low and the 3 recombinations 0.28 eV (22%) too high. In rev-vdW-DF2, 29 differences between them of over 0.2 eV (0.87 on average) were 58% off, and 86% had the right sign. So rev-vdW-DF2 missed our pass mark (0.2 eV and 25%, with differences under 50% off and 85% right in sign). RPBE met it. Trends between faces are barely tested. No measured case had a halogen, a precursor or a large ligand, or was on Mo or a silicide.", "No measured case had B, Si, P, a bare cluster or a C–C scission, and the error in an energy of formation grows with each atom.", "A random 162 steps were searched again on PET-MAD alone, about three times as hard and from another seed. In rev-vdW-DF2 its top was over 0.1 eV lower (about 14% of a typical barrier) in 24, and that much higher in 11. Only 10 of the lower ones were converged saddles that lead to the products, and those were at most 0.5 eV lower.", "As a test of the program alone, VASP made r²SCAN+rVV10 single points on the same structures for 1099 steps of smaller fragments without spin. Its barriers differed from our DFT code's by a mean 0.004 eV (0.6% of their mean size), and by at most 0.03."], "outcome": "On the lowest proposed path DFT found no saddle, and its start relaxed straight to the products. The top is no stationary point: DFT relaxed it with its reacting coordinates held where PET-MAD's path was highest, and with springs on any other bond within the adsorbate that was about to part.", "top_above_the_reactants_eV": {"r²SCAN+rVV10": 0.3, "optB88-vdW": 0.29, "RPBE": 0.43}, "reaction_energy_eV": {"rev-vdW-DF2": -0.76, "r²SCAN+rVV10": -0.86, "optB88-vdW": -0.74, "RPBE": -0.69, "range": "0.17 eV, 22% of their mean size (0.12 eV without RPBE)", "signs": "agree"}, "rates": {"about": "By transition-state theory, at kT/h over the highest in free energy of the top and the two sides, with no tunnelling, diffusion or count of equivalent paths. Where two fragments meet, a constant is per site, and is to be multiplied by both coverages. The adsorbate's atoms vibrate harmonically on a rigid slab, with imaginary modes and those under 50 cm⁻¹ raised to that, which understates the entropy of what is loosely bound.", "°C": [200, 300, 400], "forward": {"rev-vdW-DF2_zero_point_change_to_the_top_eV": -0.03, "rev-vdW-DF2_prefactor_over_the_top_at_300_°C_per_s": "4.4e+12", "log10_rate_constant_per_s": {"rev-vdW-DF2": [10.2, 10.7, 11.0], "r²SCAN+rVV10": [9.7, 10.2, 10.6], "optB88-vdW": [9.8, 10.4, 10.7], "RPBE": [8.4, 9.1, 9.7], "range": [1.8, 1.6, 1.3], "range_without_RPBE": [0.5, 0.5, 0.4]}}, "backward": {"rev-vdW-DF2_zero_point_change_to_the_top_eV": -0.02, "rev-vdW-DF2_prefactor_over_the_top_at_300_°C_per_s": "3.7e+12", "log10_rate_constant_per_s": {"rev-vdW-DF2": [2.0, 3.8, 5.1], "r²SCAN+rVV10": [0.3, 2.5, 4.0], "optB88-vdW": [1.9, 3.7, 5.1], "RPBE": [0.9, 2.9, 4.4], "range": [1.7, 1.3, 1.1], "range_without_RPBE": [1.7, 1.3, 1.1]}}}, "in_rev-vdW-DF2": {"apart": {"PO*": "O to 1 Si; P to 2 Si", "O*": "O to 2 Si", "P*": "P to 1 Ni and 3 Si"}, "along_the_path": {"top": {"eV_against_the_top_on_the_structures_mesh": 0.0, "parting_O1–P2_Å": 1.97, "bonded": "O to 2 Si; P to 1 Ni and 3 Si"}, "after": {"eV_against_the_top_on_the_structures_mesh": -0.56, "parting_O1–P2_Å": 3.03, "bonded": "O to 2 Si; P to 1 Ni and 2 Si"}}, "at_the_top": {"bonds_to_the_slab_Å": {"O1–Si(s)": [1.79, 1.81], "P2–Ni(s)": [2.22], "P2–Si(s)": [2.23, 2.68, 2.83]}, "own_bonds_Å": {"O1–P2": 1.97}, "bader_charge_e": -1.72, "bader_charges_e": {"O1": -1.53, "P2": -0.2}, "work_function_eV": {"clean": 4.92, "with_it": 4.97}, "d_band_centre_of_the_bonded_atoms_when_clean_eV": -1.9, "largest_move_of_a_slab_atom_Å": 0.55, "wavenumbers_cm-1": "71 258 304 332 417 439", "structure_Å": "O1 0.00 0.00 0.73; P2 -1.80 -0.68 1.11; Si(s) -0.51 1.37 -0.34; Si(s) 1.19 -0.85 -0.29; Si(s) -1.72 -2.29 -0.44; Ni(s) -2.71 0.61 -0.46; Si(s) -4.20 -1.12 -0.02"}}, "notes": ["Another path has a saddle in rev-vdW-DF2, at +0.33 eV from this top."], "run_times": ["a search for a fragment's poses with the learned potential PET-MAD (92 atoms): 251 s on 16 vCPUs (Intel Xeon).", "a search for a step's saddles with the learned potential PET-MAD, 2 runs (92 atoms): 431 to 548 s each on 16 vCPUs (AMD EPYC, Intel Xeon).", "rev-vdW-DF2 search for a saddle and its ends in our DFT code, with the learned potential PET-MAD choosing the steps, 3 runs (92 atoms): 479 to 4,609 s each on 16 vCPUs (Intel Xeon).", "rev-vdW-DF2 relaxation of a slab in our DFT code (90 atoms): 40 s on 16 vCPUs (AMD EPYC).", "rev-vdW-DF2 single point on a slab in our DFT code, with a search for lower electronic states, 3 runs (90 to 92 atoms): 17 to 808 s each on 16 vCPUs (AMD EPYC, Intel Xeon).", "r²SCAN+rVV10 single point on a slab in our DFT code, with a search for lower electronic states, 2 runs (90 to 92 atoms): 106 to 211 s each on 16 vCPUs (AMD EPYC, Intel Xeon).", "optB88-vdW single point on a slab in our DFT code, with a search for lower electronic states, 2 runs (90 to 92 atoms): 37 to 63 s each on 16 vCPUs (AMD EPYC, Intel Xeon).", "RPBE single point on a slab in our DFT code, with a search for lower electronic states, 2 runs (90 to 92 atoms): 27 to 125 s each on 16 vCPUs (AMD EPYC, Intel Xeon).", "searches for saddles and their ends with a learned potential, and not DFT (92 atoms): 5 s on one shared H100.", "rev-vdW-DF2 force constants of an adsorbate by finite differences in our DFT code (92 atoms): 377 s on 16 vCPUs (Intel Xeon)."]}